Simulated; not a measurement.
{"series": "Ions by the loss of S from MoSFₙ, in the gas", "what_changes": "the number of F ligands, n", "about": "These values are gathered from the members' own records, and the series may have further members that aren't given here. A pair of members is compared in the methods that have both. The methods disagree on it if two put it in opposite orders, each by more than any stated margin, and it's otherwise too close to tell if one is within that margin. Signs are counted likewise. A percentage is null where the mean size is within the margin. Agreement between methods doesn't show that they're right.", "quantities": [{"quantity": "the threshold at 0 K of dissociative attachment, with the electron on what is lost, in eV", "methods_and_checks": ["A threshold is the least energy that an electron has to bring for the parts at rest, with no barrier or resonance calculated, and a negative one means that the step gives out energy. Single points in PySCF, in a triple-zeta basis with diffuse functions (quadruple zeta for CCSD(T)), on ωB97X-D3(BJ) structures, with a shared spin–orbit shift and, unless the value is vertical, zero-point energy. A member may never have been made. Each ion has the lowest form that any start reached. Other isomers weren't searched for, and may lie lower. Thresholds of attachment aren't checked against measurements."], "members": [{"member": "e⁻ + MoS → Mo + S⁻", "ωB97M-V": 1.52, "PBE0-D3(BJ)": 1.61, "r²SCAN-D4": 1.7, "B2GP-PLYP-D3(BJ)": 1.76, "CCSD(T)": 1.7}, {"member": "e⁻ + MoSF → MoF + S⁻", "ωB97M-V": 2.31, "PBE0-D3(BJ)": 2.42, "r²SCAN-D4": 2.54, "B2GP-PLYP-D3(BJ)": 2.66, "CCSD(T)": 2.64}, {"member": "e⁻ + MoSF2 → MoF2 + S⁻", "note": "In the reference determinant of B2GP-PLYP-D3(BJ), MoSF2 is a mixture of spins (⟨S²⟩ is 2.25, against 2.00 for a pure triplet), which makes B2GP-PLYP-D3(BJ) less sure.", "ωB97M-V": 2.38, "PBE0-D3(BJ)": 2.51, "r²SCAN-D4": 2.72, "B2GP-PLYP-D3(BJ)": 2.68, "CCSD(T)": 2.67}, {"member": "e⁻ + MoSF3 → MoF3 + S⁻", "note": "CCSD(T) is unsure, since its triples move it by 0.72 eV for this value.", "ωB97M-V": 1.5, "PBE0-D3(BJ)": 1.72, "r²SCAN-D4": 2.08, "B2GP-PLYP-D3(BJ)": 2.03, "CCSD(T)": 1.84}, {"member": "e⁻ + MoSF4 → MoF4 + S⁻", "note": "ωB97M-V is 0.55 eV from CCSD(T) for this value, so the main value is unsure. CCSD(T) is unsure, since its triples move it by 0.91 eV for this value.", "ωB97M-V": 1.3, "PBE0-D3(BJ)": 1.57, "r²SCAN-D4": 2.12, "B2GP-PLYP-D3(BJ)": 2.11, "CCSD(T)": 1.85}], "agreement": {"margin": 0.05, "all methods": {"on_each_member's_sign": {"agree": 5, "disagree": 0}, "on_each_pair's_order": {"agree": 6, "disagree": 2, "too_close_to_tell": 2}}, "PBE0-D3(BJ) against ωB97M-V": {"on_each_member's_sign": {"agree": 5, "disagree": 0}, "on_each_pair's_order": {"agree": 8, "disagree": 0, "too_close_to_tell": 2}, "mean_difference": 0.164, "mean_absolute_difference_as_percent_of_the_mean_size": 9.1, "mean_absolute_difference_in_changes_between_members_as_percent_of_their_mean_size": 15.8}, "r²SCAN-D4 against ωB97M-V": {"on_each_member's_sign": {"agree": 5, "disagree": 0}, "on_each_pair's_order": {"agree": 7, "disagree": 1, "too_close_to_tell": 2}, "mean_difference": 0.43, "mean_absolute_difference_as_percent_of_the_mean_size": 23.9, "mean_absolute_difference_in_changes_between_members_as_percent_of_their_mean_size": 54.9}, "B2GP-PLYP-D3(BJ) against ωB97M-V": {"on_each_member's_sign": {"agree": 5, "disagree": 0}, "on_each_pair's_order": {"agree": 6, "disagree": 2, "too_close_to_tell": 2}, "mean_difference": 0.446, "mean_absolute_difference_as_percent_of_the_mean_size": 24.8, "mean_absolute_difference_in_changes_between_members_as_percent_of_their_mean_size": 46.1}, "CCSD(T) against ωB97M-V": {"on_each_member's_sign": {"agree": 5, "disagree": 0}, "on_each_pair's_order": {"agree": 6, "disagree": 1, "too_close_to_tell": 3}, "mean_difference": 0.338, "mean_absolute_difference_as_percent_of_the_mean_size": 18.8, "mean_absolute_difference_in_changes_between_members_as_percent_of_their_mean_size": 26.6}}}, {"quantity": "the threshold at 0 K of dissociative ionisation, in eV", "methods_and_checks": ["A threshold is the least energy that an electron has to bring for the parts at rest, with no barrier or resonance calculated, and a negative one means that the step gives out energy. Single points in PySCF, in a triple-zeta basis with diffuse functions (quadruple zeta for CCSD(T)), on ωB97X-D3(BJ) structures, with a shared spin–orbit shift and, unless the value is vertical, zero-point energy. A member may never have been made. Each ion has the lowest form that any start reached. Other isomers weren't searched for, and may lie lower. The check that follows covers only the members that are marked as within it. On 16 measured thresholds of dissociative ionisation (of halomethanes, three hydrides and three carbonyls), ωB97M-V is off by a mean of 0.25 eV (2.1%), which passes the limit of 3% that was set beforehand, as do its trends."], "members": [{"member": "e⁻ + MoS → Mo⁺ + S + 2 e⁻", "note": "CCSD(T) is unsure, since its triples move it by 0.64 eV for this value.", "ωB97M-V": 10.56, "PBE0-D3(BJ)": 10.87, "r²SCAN-D4": 11.3, "B2GP-PLYP-D3(BJ)": 10.74, "CCSD(T)": 10.81}, {"member": "e⁻ + MoSF → MoF⁺ + S + 2 e⁻", "note": "ωB97M-V is 0.38 eV from CCSD(T) for this value, so the main value is unsure. CCSD(T) is unsure, since its triples move it by 0.66 eV for this value.", "ωB97M-V": 12.3, "PBE0-D3(BJ)": 12.53, "r²SCAN-D4": 12.93, "B2GP-PLYP-D3(BJ)": 12.57, "CCSD(T)": 12.68}, {"member": "e⁻ + MoSF2 → MoF2⁺ + S + 2 e⁻", "note": "ωB97M-V is 0.37 eV from CCSD(T) for this value, so the main value is unsure. In the reference determinant of B2GP-PLYP-D3(BJ), MoSF2 is a mixture of spins (⟨S²⟩ is 2.25, against 2.00 for a pure triplet), which makes B2GP-PLYP-D3(BJ) less sure.", "ωB97M-V": 13.18, "PBE0-D3(BJ)": 13.36, "r²SCAN-D4": 13.74, "B2GP-PLYP-D3(BJ)": 13.43, "CCSD(T)": 13.54}, {"member": "e⁻ + MoSF3 → MoF3⁺ + S + 2 e⁻", "ωB97M-V": 13.16, "PBE0-D3(BJ)": 13.31, "r²SCAN-D4": 13.53, "B2GP-PLYP-D3(BJ)": 13.52, "CCSD(T)": 13.42}, {"member": "e⁻ + MoSF4 → MoF4⁺ + S + 2 e⁻", "note": "ωB97M-V is 0.41 eV from CCSD(T) for this value, so the main value is unsure.", "ωB97M-V": 12.99, "PBE0-D3(BJ)": 13.12, "r²SCAN-D4": 13.44, "B2GP-PLYP-D3(BJ)": 13.57, "CCSD(T)": 13.4}], "agreement": {"margin": 0.05, "all methods": {"on_each_member's_sign": {"agree": 5, "disagree": 0}, "on_each_pair's_order": {"agree": 7, "disagree": 2, "too_close_to_tell": 1}}, "PBE0-D3(BJ) against ωB97M-V": {"on_each_member's_sign": {"agree": 5, "disagree": 0}, "on_each_pair's_order": {"agree": 9, "disagree": 0, "too_close_to_tell": 1}, "mean_difference": 0.2, "mean_absolute_difference_as_percent_of_the_mean_size": 1.6, "mean_absolute_difference_in_changes_between_members_as_percent_of_their_mean_size": 7.2}, "r²SCAN-D4 against ωB97M-V": {"on_each_member's_sign": {"agree": 5, "disagree": 0}, "on_each_pair's_order": {"agree": 9, "disagree": 0, "too_close_to_tell": 1}, "mean_difference": 0.55, "mean_absolute_difference_as_percent_of_the_mean_size": 4.4, "mean_absolute_difference_in_changes_between_members_as_percent_of_their_mean_size": 15.1}, "B2GP-PLYP-D3(BJ) against ωB97M-V": {"on_each_member's_sign": {"agree": 5, "disagree": 0}, "on_each_pair's_order": {"agree": 7, "disagree": 1, "too_close_to_tell": 2}, "mean_difference": 0.328, "mean_absolute_difference_as_percent_of_the_mean_size": 2.6, "mean_absolute_difference_in_changes_between_members_as_percent_of_their_mean_size": 14.9}, "CCSD(T) against ωB97M-V": {"on_each_member's_sign": {"agree": 5, "disagree": 0}, "on_each_pair's_order": {"agree": 8, "disagree": 0, "too_close_to_tell": 2}, "mean_difference": 0.332, "mean_absolute_difference_as_percent_of_the_mean_size": 2.7, "mean_absolute_difference_in_changes_between_members_as_percent_of_their_mean_size": 7.2}}}, {"quantity": "the threshold at 0 K of dissociative attachment, with the electron on what remains, in eV", "methods_and_checks": ["A threshold is the least energy that an electron has to bring for the parts at rest, with no barrier or resonance calculated, and a negative one means that the step gives out energy. Single points in PySCF, in a triple-zeta basis with diffuse functions (quadruple zeta for CCSD(T)), on ωB97X-D3(BJ) structures, with a shared spin–orbit shift and, unless the value is vertical, zero-point energy. A member may never have been made. Each ion has the lowest form that any start reached. Other isomers weren't searched for, and may lie lower. Thresholds of attachment aren't checked against measurements."], "members": [{"member": "e⁻ + MoS → Mo⁻ + S", "ωB97M-V": 3.03, "PBE0-D3(BJ)": 3.33, "r²SCAN-D4": 3.5, "B2GP-PLYP-D3(BJ)": 3.2, "CCSD(T)": 3.03}, {"member": "e⁻ + MoSF → MoF⁻ + S", "note": "The methods disagree on the spin of MoF⁻: the septet is lower in r²SCAN-D4, by up to 0.07 eV. The relaxed MoF⁻ is taken as the quintet in every method.", "ωB97M-V": 3.56, "PBE0-D3(BJ)": 3.84, "r²SCAN-D4": 4.06, "B2GP-PLYP-D3(BJ)": 3.87, "CCSD(T)": 3.73}, {"member": "e⁻ + MoSF2 → MoF2⁻ + S", "note": "CCSD(T) is unsure, since its triples move it by 0.72 eV for this value. In the reference determinant of B2GP-PLYP-D3(BJ), MoSF2 is a mixture of spins (⟨S²⟩ is 2.25, against 2.00 for a pure triplet), which makes B2GP-PLYP-D3(BJ) less sure. Its own record has more doubts.", "ωB97M-V": 3.22, "PBE0-D3(BJ)": 3.19, "r²SCAN-D4": 3.51, "B2GP-PLYP-D3(BJ)": 3.32, "CCSD(T)": 3.27}, {"member": "e⁻ + MoSF3 → MoF3⁻ + S", "note": "CCSD(T) is unsure, since its triples move it by 0.91 eV for this value. The triplet of MoF3⁻ lies too close to its quintet to be sure of its spin.", "ωB97M-V": 2.43, "PBE0-D3(BJ)": 2.59, "r²SCAN-D4": 3.04, "B2GP-PLYP-D3(BJ)": 2.81, "CCSD(T)": 2.59}, {"member": "e⁻ + MoSF4 → MoF4⁻ + S", "note": "ωB97M-V is 0.36 eV from CCSD(T) for this value, so the main value is unsure. CCSD(T) is unsure, since its triples move it by 1.15 eV for this value.", "ωB97M-V": 0.98, "PBE0-D3(BJ)": 1.32, "r²SCAN-D4": 2.02, "B2GP-PLYP-D3(BJ)": 1.71, "CCSD(T)": 1.33}], "agreement": {"margin": 0.05, "all methods": {"on_each_member's_sign": {"agree": 5, "disagree": 0}, "on_each_pair's_order": {"agree": 9, "disagree": 1}}, "PBE0-D3(BJ) against ωB97M-V": {"on_each_member's_sign": {"agree": 5, "disagree": 0}, "on_each_pair's_order": {"agree": 9, "disagree": 1}, "mean_difference": 0.21, "mean_absolute_difference_as_percent_of_the_mean_size": 8.4, "mean_absolute_difference_in_changes_between_members_as_percent_of_their_mean_size": 14.8}, "r²SCAN-D4 against ωB97M-V": {"on_each_member's_sign": {"agree": 5, "disagree": 0}, "on_each_pair's_order": {"agree": 9, "disagree": 0, "too_close_to_tell": 1}, "mean_difference": 0.582, "mean_absolute_difference_as_percent_of_the_mean_size": 22.0, "mean_absolute_difference_in_changes_between_members_as_percent_of_their_mean_size": 27.6}, "B2GP-PLYP-D3(BJ) against ωB97M-V": {"on_each_member's_sign": {"agree": 5, "disagree": 0}, "on_each_pair's_order": {"agree": 10, "disagree": 0}, "mean_difference": 0.338, "mean_absolute_difference_as_percent_of_the_mean_size": 12.8, "mean_absolute_difference_in_changes_between_members_as_percent_of_their_mean_size": 24.7}, "CCSD(T) against ωB97M-V": {"on_each_member's_sign": {"agree": 5, "disagree": 0}, "on_each_pair's_order": {"agree": 10, "disagree": 0}, "mean_difference": 0.146, "mean_absolute_difference_as_percent_of_the_mean_size": 5.5, "mean_absolute_difference_in_changes_between_members_as_percent_of_their_mean_size": 13.8}}}]}